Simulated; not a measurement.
{"formula": "Li3Nd3W2O12", "space_group": "Ia-3d", "property": "orbital make-up of the electronic states", "method": {"name": "r²SCAN, with Löwdin's projections of the states", "program": "our DFT code", "known_error": "In our tests on 61 crystals, our DFT code and VASP agreed within 0.05 eV on a centre and 1 point on a share nine times in ten, but another choice of orbitals often changes a share by 10 to 60% of itself, and typically moves a centre by 0.1 eV, or by 0.3 for an early metal's d and 0.7 for a metal's p."}, "notes": ["Our DFT code projects the states on free atoms' orbitals, made orthogonal by Löwdin's method, and our own script averages over energy, so counts and shares are approximate.", "A shell's centre is the mean energy of the middle 80% of its filled states, over all its element's atoms, and its marks are the means around their 10% and 90% points. Its count includes its share of the bonds, so a formally empty shell has one too.", "What a shell has below the lowest energy that is counted, as in the 2s bands of N, O and F, is left out, so its count can be short.", "Energies are from the valence-band top, and states are counted down to −12 eV. A shell may have gaps between its marks, so its centre is a mean and needn't be a level. Weight in a distant band can pull a mark far out, and the centre too.", "The shares of the highest filled and the lowest empty state are means over any states that are degenerate with them. Those within 0.3 eV can differ, since a flatter band nearby can outweigh that state.", "The rest of the states lies in shells that aren't named, such as most elements' outer s, or in no orbital, as between the atoms. Most metals' empty p shells aren't projected on, so their neighbours' counts and shares take in part of that weight.", "The d shell of Nd is wide enough to take in part of the neighbours' states, so its weight in the filled states can be too high.", "These states are calculated without spin–orbit coupling, which would split W 5d.", "The remaining notes are on the crystal's structure and ground state.", "Nd is calculated as trivalent, with its 4f electrons held in the core, so their moment and levels are left out. Its PAW file is pslibrary's, regenerated with an added f projector that was set by agreement with VASP.", "The gap in r²SCAN is usually too narrow, but the 4f levels that are left out, above all Pr's and Tb's, can really lie inside a wide gap, and make the real one narrower still.", "The ground state's values with spin–orbit coupling are our DFT code's without it, plus the changes that VASP finds in r²SCAN, since our DFT code can't add it with our PAW files that hold 4f electrons in the core."], "values": {"filled_shells": {"Nd 5d": {"electrons_per_atom": 1.2, "centre_eV": -2.39, "lower_mark_eV": -4.2, "upper_mark_eV": -0.6}, "W 5d": {"electrons_per_atom": 3.0, "centre_eV": -3.81, "lower_mark_eV": -4.3, "upper_mark_eV": -2.9}, "O 2p": {"electrons_per_atom": 4.9, "centre_eV": -1.71, "lower_mark_eV": -4.0, "upper_mark_eV": -0.2}}, "shares_within_0.3_eV_of_the_valence_band_top_percent": {"O 2p": 96, "Nd 5d": 1, "the rest": 2}, "shares_within_0.3_eV_of_the_conduction_band_bottom_percent": {"W 5d": 59, "Nd 5d": 26, "O 2p": 11, "the rest": 4}, "shares_of_the_highest_filled_state_percent": {"O 2p": 96, "Nd 5d": 1, "the rest": 2}, "shares_of_the_lowest_empty_state_percent": {"W 5d": 59, "Nd 5d": 31, "O 2p": 6, "the rest": 5}}, "structure": {"cell": {"a": 12.488}, "sites": [["Li", "24d", 0.375, 0, 0.25], ["Nd", "24c", 0.125, 0, 0.25], ["W", "16a", 0, 0, 0], ["O", "96h", 0.0289, 0.0513, 0.6427]], "relaxed_in": "r²SCAN", "starting_structure": "a calculated one from the Materials Project"}, "ground_state": {"method": "r²SCAN", "program": "our DFT code", "energy_above_hull_meV_per_atom": 0, "magnetic_order_without_4f_moments": "none"}, "run_times": {"this_property": ["Our DFT code, r²SCAN single point with density of states (80 atoms, 3×3×3 k-mesh, 7×7×7 k-mesh for the density of states): 85 s on 16 vCPUs (AMD EPYC)."]}}